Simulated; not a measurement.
{"formula": "SrHfGe2O7", "space_group": "C2", "property": "surface energy and band edges", "of": {"face": "(1 1 -1)", "terminations": ["O, with O at 0.22 Å and Hf at 0.38 Å beneath it as cut", "O, with Sr at 0.32 Å beneath it as cut"]}, "method": {"name": "r²SCAN on a slab, with HSE06 for the band edges that are marked so", "program": "dft", "known_error": "We haven't tested such a face's values against measurement."}, "notes": ["The cut breaks 7.7 Sr–O (2.42 to 2.97 Å), 5.1 Hf–O (2.05 to 2.14 Å) and 2.6 Ge–O (1.79 Å) bonds per nm², for the two new faces together.", "The slab's two sides differ, so its energy and stress are their means, and any pair of numbers is in the order of the terminations.", "The slab is bare and stoichiometric. A learned potential (PET-OMat) chose its cut and starting positions, from which r²SCAN relaxed it, with its middle held. A reconstruction may have been missed.", "The values leave out spin–orbit coupling.", "The remaining notes are on the crystal's structure and ground state.", "The gap in r²SCAN is typically 20 to 30% too narrow, by our tests."], "caution": "Some of these results are doubtful; see the notes after them.", "structure": {"cell": {"a": 7.2, "b": 8.835, "c": 4.846, "beta": 100.15}, "sites": [["Sr", "2a", 0, 0, 0], ["Hf", "2a", 0, 0.5949, 0], ["Ge", "4c", 0.2165, 0.2713, 0.4275], ["O", "2b", 0, 0.1935, 0.5], ["O", "4c", 0.1224, 0.7771, 0.2628], ["O", "4c", 0.1758, 0.439, 0.235], ["O", "4c", 0.2169, 0.6284, 0.7846]], "relaxed_in": "r²SCAN", "starting_structure": "a calculated one from the Open Quantum Materials Database", "slab": {"atoms": 55, "thickness_A": 19.4, "surface_cell": {"a": 5.7, "b": 7.06, "gamma": 103.8}}}, "values": {"mean_surface_energy_J_per_m2": 1.39, "ionisation_energy_eV": null, "electron_affinity_eV": null, "mean_tensile_surface_stress_averaged_over_directions_N_per_m": 1.4, "outer_atoms_move_out_from_slab_middle_A": [{"O": -0.1}, {"O": 0.22}]}, "ground_state": {"method": "r²SCAN", "program": "dft", "energy_above_hull_meV_per_atom": 10, "magnetic_order": "none"}, "notes_on_the_results": {"notes": ["Once relaxed, the slab seems to have an electric field inside, which tilts its levels from one face to the other. So its levels are unreliable, and aren't given as values.", "The slab has a gap of at most 0.8 eV, because its faces have states of their own or charge passes between them. Moments or a larger reconstruction could widen the gap and lower the energy.", "Another cut of this face gives 1.4 J/m², as the mean of its two sides."]}, "run_times": {"this_property": ["The learned potential PET-OMat, first guess at the structure, which DFT may not use (11 atoms): 12 s on 4 vCPUs (AMD EPYC).", "The learned potential PET-OMat, screening and relaxations of candidate slabs, 5 runs (at most 128 atoms): from 2.1 min (1 face) to 17 min (12 faces) on 16 vCPUs (AMD EPYC), summing to 28 min.", "r²SCAN single point, 25 runs: from 14 s (33 atoms, 9 k-points, cell with vacuum) to 3.9 min (66 atoms, 70 k-points, cell with vacuum) on 16 vCPUs (AMD EPYC), summing to 31 min.", "r²SCAN single point, 7 runs: from 12 s (11 atoms, 90 k-points) to 33 s (22 atoms, 60 k-points) on 4 vCPUs (AMD EPYC), summing to 2.6 min.", "r²SCAN relaxation in a fixed cell, 7 runs (cell with vacuum): from 27 s (33 atoms, 9 k-points, 6 steps) to 66 s (55 atoms, 9 k-points, 8 steps) on 16 vCPUs (AMD EPYC), summing to 5.0 min.", "r²SCAN single point with band energies, 3 runs (55 atoms, cell with vacuum): from 65 s to 96 s (both of those: 20 k-points, bands at 29 k-points) on 16 vCPUs (AMD EPYC), summing to 3.8 min.", "r²SCAN single point with band energies, 2 runs (11 atoms, bands at 1 k-point): 10 s (36 k-points) and 12 s (54 k-points) on 4 vCPUs (AMD EPYC).", "HSE06 single point with band energies (11 atoms, 36 k-points, bands at 2 k-points): 12 s on 16 vCPUs (AMD EPYC).", "HSE06 single point, 3 runs (33 atoms, cell with vacuum): from 61 s (6 k-points) to 73 s (9 k-points) on 16 vCPUs (AMD EPYC), summing to 3.4 min.", "Together these used 19 vCPU-hours.", "These runs were for 8 cuts of its faces together."]}}